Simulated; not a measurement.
{"formula": "Pd2CuSn", "space_group": "Fm-3m", "property": "optical response and colour of a metal", "method": {"name": "r²SCAN", "program": "dft", "known_error": "In our tests on 21 metals, its reflectance near 633 nm missed the measured one by 4 percentage points in the median, but by 19 to 28 in copper, TiN and AuAl₂, and in an earlier test by 38 in VN."}, "notes": ["The spectrum is that of independent particles, without local fields or spin–orbit coupling. The free electrons' damping isn't calculated, but taken as 0.1 eV. The transitions between bands are smeared by 0.1 eV, and their lifetimes, which would smooth peaks and dips, are left out.", "A reflectance is a flat surface's at normal incidence, and the colour is that of its mirror reflection in daylight. They and ε are means over polarisations. The film is free-standing and has that mean ε, and the sunlight is AM1.5G. The sphere is far smaller than the wavelength, and a value for a range is a mean over photon energy. The dip is the lowest clear local minimum from 390 to 750 nm, and its place is only rough.", "r²SCAN puts the filled d bands of Cu too high, so any transitions from them begin too low, in a true metal by some tenths of an eV.", "The lowest plasmon is taken as the first energy at which ε₁ rises through zero with an ε₂ under 2, or under 5 if that zero is sharp. The strongest peak of energy loss can lie far higher. Over 8 eV ε₁ often grazes zero, so the plasmon can be many eV wide, and another zero could have counted. Its energy hasn't been tested against measurement."], "structure": {"cell": {"a": 6.266}, "sites": [["Pd", "8c", 0.25, 0.25, 0.25], ["Cu", "4a", 0, 0, 0], ["Sn", "4b", 0.5, 0.5, 0.5]], "relaxed_in": "r²SCAN", "starting_structure": "a calculated one from the Alexandria database"}, "values": {"unscreened_plasma_energy_of_free_electrons_eV": 7.78, "lowest_plasmon_eV": 12.68, "interband_onset_eV": null, "reflectance_percent": {"450 nm": 32, "550 nm": 52, "633 nm": 60, "650 nm": 61}, "permittivity_at_633_nm": {"ε1": -5.8, "ε2": 7.0}, "dip_in_reflectance": {"wavelength_nm": 420, "reflectance_percent": 26}, "interband_ε2": {"0.5 eV": 17, "0.75 eV": 4.7, "1 eV": 2.2, "1.25 eV": 1.3, "1.5 eV": 1.1, "2 eV": 6.3, "3 eV": 5.1, "5 eV": 6.0}, "plasmonic_quality_−ε1/ε2_at_633_nm": 0.83, "colour_CIELAB": {"L*": 78, "a*": -1, "b*": 22, "C*": 22}, "sunlight_absorbed_by_an_opaque_piece_percent": 28, "daylight_through_a_10_nm_film_percent": 51, "absorption_of_a_small_sphere_in_water_um2_per_um3": {"400 to 700 nm": 35, "700 to 1350 nm": 3.4}, "mean_interband_ε2_from_800_to_2500_nm": 3.7}, "ground_state": {"method": "r²SCAN", "program": "dft", "energy_above_hull_meV_per_atom": 11, "magnetic_order": "none"}, "notes_on_the_results": {"notes": ["The mean ε₁ first rises through zero at 2.78 eV, but with an ε₂ of 4.9 that is too damped to count as a plasmon. With such a loss a zero counts only if its width is under a fifth of its energy, and this one's width is 1.03 eV. The lowest zero that is sharp, or has little loss, is the plasmon at 12.68 eV.", "Up to 8 eV, the mean ε₂ of the transitions between bands has local peaks of 6.3 at 2.1 eV and 9.1 at 3.6 eV. It is already over 1 at 0.3 eV, the lowest energy that is looked at, so no onset is given. A clear window, in which it stays under 1 just above the plasmon, is looked for only where the plasmon lies under 5 eV.", "Between 0.5 and 5 eV, a small sphere of it in water absorbs with its most prominent peak at 2.58 eV, where its cross-section for each volume is 46 μm² per μm³ and ε is −1.7 + 5.4i. The sphere's plasmon needs ε₁ near −3.5 and a small ε₂."]}, "run_times": {"this_property": ["r²SCAN single point with independent-particle optics (4 atoms, 1,024 k-points, 66 bands, k·p interpolation between the k-points): 21 s on 4 vCPUs (AMD EPYC)."]}}